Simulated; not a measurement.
{"formula": "Ca3Ga2P4", "space_group": "C2/c", "property": "surface energy and band edges", "of": {"face": "(1 0 -1)", "termination": "Ga, with CaP at 0.17 Å beneath it as cut"}, "method": {"name": "r²SCAN on a slab, with HSE06 for the band edges that are marked so", "program": "dft", "known_error": "In our tests on ten faces, ionisation energies were on average 0.4 eV off in HSE06 and 0.8 in r²SCAN, and up to 1.1 and 1.7 too low (MgO), and seven faces' affinities 0.3 and 0.4 eV off on average, and up to 0.9 and 1.2; the surface energy is untested."}, "notes": ["The cut breaks 11.5 Ca–P (2.82 to 3.28 Å) and 2.9 Ga–P (2.35 Å) bonds per nm², for the two new faces together.", "The slab is bare and stoichiometric. A learned potential (PET-OMat) chose its cut and starting positions, from which r²SCAN relaxed it, with its middle held. A reconstruction may have been missed.", "The remaining notes are on the crystal's structure and ground state.", "The gap in r²SCAN is typically 20 to 30% too narrow, by our tests."], "values": {"surface_energy_J_per_m2": 0.59, "ionisation_energy_eV": 3.86, "electron_affinity_eV": 2.55, "ionisation_energy_hse06_eV": 4.04, "electron_affinity_hse06_eV": 2.36, "gap_at_face_eV": 1.31, "tensile_surface_stress_averaged_over_directions_N_per_m": 0.3, "outer_atoms_move_out_from_slab_middle_A": {"Ga": -0.63}}, "structure": {"cell": {"a": 12.619, "b": 9.851, "c": 6.454, "beta": 91.02}, "sites": [["Ca", "4e", 0, 0.1004, 0.25], ["Ca", "8f", 0.1215, 0.3728, 0.9759], ["Ga", "8f", 0.2026, 0.1213, 0.5918], ["P", "8f", 0.1141, 0.3279, 0.4785], ["P", "8f", 0.1539, 0.088, 0.9382]], "relaxed_in": "r²SCAN", "starting_structure": "a calculated one from the Materials Project", "slab": {"atoms": 108, "thickness_A": 17.4, "surface_cell": {"a": 9.85, "b": 14.07, "gamma": 90.0}}}, "ground_state": {"method": "r²SCAN", "program": "dft", "energy_above_hull_meV_per_atom": 0, "magnetic_order": "none"}, "run_times": {"this_property": ["The learned potential PET-OMat, first guess at the structure, which DFT may not use (18 atoms): 9 s on 4 vCPUs (AMD EPYC).", "The learned potential PET-OMat, screening and relaxations of candidate slabs, 3 runs (at most 128 atoms): from 52 s (1 face) to 4.2 min (14 faces) on 16 vCPUs, summing to 6.3 min.", "r²SCAN relaxation in a fixed cell, 10 runs (cell with vacuum): from 17 s (36 atoms, 6 k-points, 5 steps) to 1.9 min (108 atoms, 4 k-points, 6 steps) on 16 vCPUs (AMD EPYC), summing to 5.8 min.", "r²SCAN single point, 11 runs (cell with vacuum): from 14 s (36 atoms, 12 k-points) to 58 s (108 atoms, 6 k-points) on 16 vCPUs (AMD EPYC), summing to 4.8 min.", "r²SCAN single point, 7 runs: from 21 s (18 atoms, 54 k-points) to 36 s (36 atoms, 4 k-points, cell with vacuum) on 4 vCPUs (AMD EPYC), summing to 3.3 min.", "r²SCAN single point with band energies, 5 runs (cell with vacuum): from 48 s (54 atoms, 12 k-points, bands at 14 k-points) to 2.3 min (108 atoms, 6 k-points, bands at 12 k-points) on 16 vCPUs (AMD EPYC), summing to 6.1 min.", "r²SCAN single point with band energies, 2 runs (18 atoms, bands at 1 k-point): 15 s (30 k-points) and 20 s (50 k-points) on 4 vCPUs (AMD EPYC).", "HSE06 single point with band energies (18 atoms, 50 k-points, bands at 3 k-points): 31 s on 32 vCPUs (AMD EPYC).", "HSE06 single point (72 atoms, 2 k-points, cell with vacuum): 36 min on 32 vCPUs (AMD EPYC).", "HSE06 single point, 4 runs (36 atoms, 4 k-points, cell with vacuum): 7.6 to 13 min each on 16 vCPUs (AMD EPYC), summing to 41 min.", "Together these used 37 vCPU-hours.", "These runs were for 5 cuts of its faces together."]}}